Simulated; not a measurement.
{"formula": "K7BaLu2B15O30", "space_group": "R32", "property": "band gap under pressure", "method": {"name": "r²SCAN, from cells of slightly less and more volume with the shape and atoms relaxed, at 0 K", "program": "dft", "known_error": "In our tests of r²SCAN on nine mostly stiff crystals without moments, the gap's dE/d ln V was on average 1.0 eV from the measured one and its dE/dP 7 meV per GPa, though a soft crystal's error per GPa can be many times that."}, "notes": ["The remaining notes are on the crystal's structure and ground state.", "The gap in r²SCAN is typically 20 to 30% too narrow, by our tests."], "caution": "Some of these results are doubtful; see the notes after them.", "structure": {"cell": {"a": 12.936, "c": 15.73}, "sites": [["K", "3a", 0, 0, 0], ["K", "9d", 0.4892, 0, 0], ["K", "9e", 0.4649, 0, 0.5], ["Ba", "3b", 0, 0, 0.5], ["Lu", "6c", 0, 0, 0.2695], ["B", "9d", 0.7494, 0, 0], ["B", "18f", 0.0797, 0.544, 0.2869], ["B", "18f", 0.0998, 0.8713, 0.1312], ["O", "18f", 0.0047, 0.8179, 0.0761], ["O", "18f", 0.0086, 0.4756, 0.2183], ["O", "18f", 0.0356, 0.5964, 0.3408], ["O", "18f", 0.0364, 0.1448, 0.6318], ["O", "18f", 0.0634, 0.1652, 0.1976]], "relaxed_in": "r²SCAN", "starting_structure": "a measured one from the Crystallography Open Database"}, "values": {"gap_slope_with_pressure_meV_per_GPa": 7.8, "gap_slope_with_log_volume_eV": -0.46, "least_direct_gap_slope_with_log_volume_eV": -0.42, "hydrostatic_bulk_modulus_GPa": 58.9}, "ground_state": {"method": "r²SCAN", "program": "dft", "energy_above_hull_meV_per_atom": 4, "band_gap_eV": 4.91, "magnetic_order": "none"}, "notes_on_the_results": {"notes": ["With 2% less and more volume (steps of 0.02 in ln V), and the shape and atoms relaxed, the pressure changes by +1.24 and −1.12 GPa, which is a bulk modulus of 58.9 GPa. Each 1% of volume changes a by 0.38% and c by 0.24%.", "The r²SCAN gap changes by +7 meV when squeezed and by −11 meV when stretched, so dE/d ln V is −0.46 eV and dE/dP is 7.8 meV per GPa.", "The least direct gap changes by +6 meV when squeezed and by −11 meV when stretched, so its dE/d ln V is −0.42 eV and its dE/dP is 7.1 meV per GPa. The two sides differ, so that slope is rough.", "A slope of under 1 eV in the volume is within the method's error, so even its sign is unsure."]}, "run_times": {"this_property": ["r²SCAN relaxation in a fixed cell, 7 runs (55 atoms, 54 k-points): from 25 s (2 steps) to 71 s (6 steps) on 16 vCPUs (AMD EPYC), summing to 5.3 min.", "r²SCAN single point with band energies, 3 runs (55 atoms, 3×3×3 k-mesh): from 14 s (bands at 9 k-points) to 16 s (bands at 10 k-points) on 16 vCPUs (AMD EPYC), summing to 45 s.", "Together these used 97 vCPU-minutes."]}}